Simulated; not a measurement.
{"formula": "Na6CrH8", "space_group": "Fm-3m", "property": "relaxed structure and formation energy", "method": {"name": "r²SCAN", "program": "dft", "known_error": "On magnetic metals in our tests, it missed measured formation enthalpies by 0.08 eV per atom and volumes by 2% on average. Its competing phases and elements may have used any of our builds. Put on one zero, their energies agreed within 0.13 meV per atom in nine of ten, but about one magnetic run in fifty ended in another state."}, "notes": ["A learned potential took the relaxation's first steps, and DFT finished it. No distortion of lower symmetry was looked for, except any that an order of spins or orbitals brings, so the crystal may be unstable against one.", "The hull is built from a list of measured and predicted phases of these elements, in the same method. Most of those were relaxed by a learned potential and then loosely by DFT, which in a few left the potential's cell as it was.", "In our tests the cohesive energies of 22 transition metals missed by 0.4 eV per atom on average, and a compound carries its elements' errors in proportion.", "The formation energy leaves out zero-point energy, which matters with so much hydrogen.", "A label such as H1 counts that element's sites, in the structure's order.", "The formation energy is relative to bcc Na, antiferromagnetic bcc Cr and H₂ molecules.", "Our list of phases has no other structure of this formula, so none was compared.", "r²SCAN can give a metal moments that are too large, or that the real one lacks, and can choose the wrong order.", "r²SCAN puts the magnetic metals Cr, Fe and Co too low in energy beside many of their compounds, so this crystal's energy above the hull may be too high."], "caution": "Some of these results are doubtful; see the notes after them.", "structure": {"cell": {"a": 9.355}, "sites": [["Na", "24d", 0, 0.25, 0.25], ["Cr", "4a", 0, 0, 0], ["H", "8c", 0.25, 0.25, 0.25], ["H", "24e", 0.1925, 0, 0]], "relaxed_in": "r²SCAN", "before_relaxation": {"source": "a calculated one, made by putting other elements into a structure from the Materials Project or the Crystallography Open Database and relaxing it with the learned potential PET-OMat", "space_group": "Fm-3m", "cell": {"a": 9.394}, "sites": [["Na", "24d", 0, 0.25, 0.25], ["Cr", "4a", 0, 0, 0], ["H", "8c", 0.25, 0.25, 0.25], ["H", "24e", 0.191, 0, 0]]}}, "values": {"formation_energy_eV_per_atom": -0.226, "energy_above_hull_meV_per_atom": 45, "cohesive_energy_eV_per_atom": 2.13, "band_gap_eV": 0.0, "states_at_fermi_level_per_eV_per_atom": 0.05, "unenhanced_sommerfeld_coefficient_mJ_per_K2_per_mol_of_atoms": 0.11, "density_g_per_cm3": 1.61, "volume_Å3_per_atom": 13.64, "magnetic_order": "ferromagnetic", "kind_of_order_is_decided_in_this_method": true, "net_moment_μB_per_formula_unit": 4.0, "dimensions_of_bonding": 3, "is_polar": false, "nearest_neighbours_Å": {"Cr–H": 1.8, "Na–H": 2.34}, "neighbours": {"Na": "6 H (2 at 2.34 and 4 at 2.40 Å)", "Cr": "6 H at 1.80 Å [CrH₆ octahedron]", "H1": "6 Na at 2.34 Å", "H2": "1 Cr at 1.80 Å and 4 Na at 2.40 Å"}, "shortest_distances_of_other_pairs_Å": {"Na–Na": 3.31, "Na–Cr": 3.31}, "lowest_mixture_of_other_formulas": [{"formula": "NaH", "space_group": "Fm-3m", "share_of_atoms": 0.533, "formation_energy_eV_per_atom": -0.288, "structure_is_from": "the Materials Project"}, {"formula": "Na3CrH6", "space_group": "Pnma", "share_of_atoms": 0.444, "formation_energy_eV_per_atom": -0.263, "structure_is_by_analogy": true}, {"formula": "Cr", "share_of_atoms": 0.022}], "energy_above_that_mixture_meV_per_atom": 45}, "notes_on_the_results": {"notes": ["The states at the Fermi level are averaged over about 0.1 eV. Its bands overlap so little that this average may be what gives it most of them, so they and the Sommerfeld coefficient are only rough.", "Through its 6 H, Na shares edges with 8 Na and 2 Cr, and corners with 6 Na (Na–H–Na 154 to 180°). Through its 6 H, Cr shares edges with 12 Na.", "It has no gap, as the valence and conduction bands overlap, by at least 0.13 eV.", "Its bands, in r²SCAN, touch or overlap only slightly, and that functional can close a real gap."]}, "run_times": {"relaxation_and_ground_state": ["The learned potential PET-OMat, first guess at the structure, which DFT may not use (15 atoms): 6 s on 4 vCPUs (Intel Xeon).", "r²SCAN single point, 4 runs (15 atoms): from 6 s (4×4×4 k-mesh, spin-polarised) to 12 s (432 k-points, spin-polarised) on 4 vCPUs (Intel Xeon), summing to 35 s.", "r²SCAN single point, 6 runs (spin-polarised): from 5 s (15 atoms, 8×8×8 k-mesh, light settings) to 40 s (60 atoms, 128 k-points) on 16 vCPUs (Intel Xeon), summing to 1.9 min.", "r²SCAN relaxation, 3 runs (spin-polarised): from 9 s (15 atoms, 6×6×6 k-mesh, 5 steps) to 41 s (60 atoms, 64 k-points, 5 steps) on 16 vCPUs (Intel Xeon), summing to 81 s.", "r²SCAN single point with band energies, 4 runs (15 atoms, 432 k-points, spin-polarised): from 5 s (bands at 12 k-points) to 11 s (bands at 145 k-points) on 16 vCPUs (Intel Xeon), summing to 28 s.", "r²SCAN single point with band energies (15 atoms, 432 k-points, bands at 3 k-points, spin-polarised): 13 s on 4 vCPUs (Intel Xeon).", "Together these used 63 vCPU-minutes."]}}